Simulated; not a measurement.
{"formula": "Ti2GaN", "space_group": "P6_3/mmc", "property": "relaxed structure and ground state", "method": {"name": "PBE+D3", "program": "dft", "in_general": "The crystal is relaxed with density functional theory in a plane-wave PAW code, using PBE+D3, with spin. That is PBE, a GGA functional, with the D3(BJ) correction for dispersion forces. DFT starts from a learned potential's guess (PET-MAD or PET-OMat) where that lies near the starting structure, and from the starting structure too where the guess goes far. A few collinear magnetic orders are tried wherever a moment survives, and the relaxation keeps the starting symmetry unless such an order lowers it. All this is at 0 K, for perfectly ordered crystals, without zero-point energy, spin–orbit coupling or a Hubbard U."}, "structure": {"cell": {"a": 2.975, "c": 13.181}, "sites": [["Ti", "4f", "1/3", "2/3", 0.5872], ["Ga", "2c", "1/3", "2/3", 0.25], ["N", "2a", 0, 0, 0]], "relaxed_in": "PBE+D3", "starting_structure": "a calculated one from the Materials Project", "before_relaxation": {"space_group": "P6_3/mmc", "cell": {"a": 3.001, "c": 13.27}, "sites": [["Ti", "4f", "1/3", "2/3", 0.5872], ["Ga", "2c", "1/3", "2/3", 0.25], ["N", "2a", 0, 0, 0]]}}, "values": {"volume_Å3_per_atom": 12.63, "density_g_per_cm3": 5.9, "formation_energy_eV_per_atom": -1.292, "band_gap_eV": 0.0, "magnetic_order": "none"}, "notes_on_the_results": {"notes": ["Relaxed Ti₂GaN: space group P6_3/mmc, 8 atoms in the primitive cell, 12.63 Å³ per atom, 5.90 g/cm³", "Neighbours: Ti has 3 N at 2.07 Å, 3 Ga at 2.75 Å and 9 Ti (3 at 2.87 and 6 at 2.98 Å). Ga has 6 Ti at 2.75 Å and 6 Ga at 2.98 Å [anticuboctahedron]. N has 6 Ti at 2.07 Å [NTi₆ octahedron].", "Formation energy: −1.292 eV per atom, from ω-Ti (space group P6/mmm; PBE+D3 puts this form 15 meV per atom lower than hcp Ti), α-Ga (space group Cmce) and N₂ molecules.", "Magnetism: no moments. No lower state came from starting with parallel spins.", "Band gap (PBE+D3): none, so it is a metal. The density of states at the Fermi level, averaged over about 0.1 eV, is 0.41 per eV per atom."]}, "run_times": {"this_calculation": ["PBE+D3 single point, 5 runs (8 atoms): from 4 s (432 k-points, light settings) to 7 s (1,156 k-points) on 4 vCPUs (AMD EPYC), summing to 28 s.", "PBE+D3 relaxation (8 atoms, 432 k-points, 6 steps): 9 s on 4 vCPUs (AMD EPYC).", "PBE+D3 single point with band energies (8 atoms, 507 k-points, bands at 174 k-points): 8 s on 4 vCPUs (AMD EPYC).", "s-dftd3, D3 dispersion energies at several volumes (8 atoms): 1 s on 4 vCPUs (Intel Xeon).", "Together these used 3.1 vCPU-minutes."]}}